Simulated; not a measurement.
{"formula": "SrAlO(BO3)", "space_group": "Pccn", "property": "orbital make-up of the electronic states", "method": {"name": "r²SCAN, with Löwdin's projections of the states", "program": "our DFT code", "known_error": "In our tests on 61 crystals, our DFT code and VASP agreed within 0.05 eV on a centre and 1 point on a share nine times in ten, but another choice of orbitals often changes a share by 10 to 60% of itself, and typically moves a centre by 0.1 eV, or by 0.3 for an early metal's d and 0.7 for a metal's p."}, "notes": ["Our DFT code projects the states on free atoms' orbitals, made orthogonal by Löwdin's method, and our own script averages over energy, so counts and shares are approximate.", "A shell's centre is the mean energy of the middle 80% of its filled states, over all its element's atoms, and its marks are the means around their 10% and 90% points. Its count includes its share of the bonds, so a formally empty shell has one too.", "What a shell has below the lowest energy that is counted, as in the 2s bands of N, O and F, is left out, so its count can be short.", "Energies are from the valence-band top, and states are counted down to −12 eV. A shell may have gaps between its marks, so its centre is a mean and needn't be a level. Weight in a distant band can pull a mark far out, and the centre too.", "The shares of the highest filled and the lowest empty state are means over any states that are degenerate with them. Those within 0.3 eV can differ, since a flatter band nearby can outweigh that state.", "The empty d shell of Sr is projected on for the shares, and not for the counts.", "The d shell of Sr is wide enough to take in part of the neighbours' states, so its weight in the filled states can be too high.", "The remaining notes are on the crystal's structure and ground state.", "The gap in r²SCAN is typically 20 to 30% too narrow, by our tests."], "caution": "Some of these results are doubtful; see the notes after them.", "values": {"filled_shells": {"Al 3p": {"electrons_per_atom": 0.7, "centre_eV": -3.31, "lower_mark_eV": -6.0, "upper_mark_eV": -1.4}, "B 2p": {"electrons_per_atom": 1.1, "centre_eV": -4.2, "lower_mark_eV": -5.8, "upper_mark_eV": -2.6}, "O 2p": {"electrons_per_atom": 5.1, "centre_eV": -2.28, "lower_mark_eV": -5.4, "upper_mark_eV": -0.5}}, "shares_within_0.3_eV_of_the_valence_band_top_percent": {"O 2p": 96, "Sr 4d": 2, "the rest": 2}, "shares_within_0.3_eV_of_the_conduction_band_bottom_percent": {"Sr 4d": 7, "Al 3p": 6, "O 2p": 4, "B 2p": 1, "the rest": 82}, "shares_of_the_highest_filled_state_percent": {"O 2p": 97, "Sr 4d": 1, "the rest": 2}, "shares_of_the_lowest_empty_state_percent": {"Sr 4d": 6, "Al 3p": 5, "O 2p": 2, "B 2p": 1, "the rest": 86}}, "structure": {"cell": {"a": 8.894, "b": 14.256, "c": 5.799}, "sites": [["Sr", "8e", 0.081, 0.1508, 0.2102], ["Al", "8e", 0.2091, 0.5712, 0.6282], ["B", "8e", 0.0977, 0.0873, 0.7136], ["O", "8e", 0.0262, 0.5384, 0.7188], ["O", "8e", 0.1164, 0.1801, 0.7629], ["O", "8e", 0.1965, 0.6244, 0.3571], ["O", "8e", 0.2093, 0.0429, 0.5856]], "relaxed_in": "r²SCAN", "starting_structure": "a calculated one from the Materials Project"}, "ground_state": {"method": "r²SCAN", "program": "our DFT code", "energy_above_hull_meV_per_atom": 70, "magnetic_order": "none"}, "notes_on_the_results": {"notes": ["The rest of the states lies in shells that aren't named, such as most elements' outer s, or in no orbital, as between the atoms. At the conduction-band bottom it is so large that the named shells are a poor description. Most metals' empty p shells aren't projected on, so their neighbours' counts and shares take in part of that weight.", "The remaining notes are on the crystal's structure and ground state.", "The crystal's relaxation moved far from the starting structure.", "Another structure of this formula, one from OQMD in space group Pccn too but with its atoms arranged differently, lies 69 meV per atom below the crystal."]}, "run_times": {"this_property": ["Our DFT code, r²SCAN single point with density of states, 2 runs (56 atoms, 45 k-points, 280-point k-mesh for the density of states): 1.7 to 2.0 min each on 16 vCPUs (AMD EPYC).", "Of these, the runs added for the analysis of the shells (methods run: r²SCAN) used 27 vCPU-minutes.", "Of these, the runs added for the analysis of the band edges (methods run: r²SCAN) used 33 vCPU-minutes.", "A calculation may also rest on runs that weren't added for it."]}}